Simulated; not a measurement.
{"formula": "SnGe7", "space_group": "P-43m", "property": "Mössbauer parameters", "of": {"nucleus": "119Sn"}, "method": {"name": "r²SCAN", "program": "dft", "known_error": "In our tests its isomer shifts missed 27 measured ones by 0.12 mm/s on average, and its splittings were typically a quarter off, and too large for tin(II)."}, "notes": ["The parameters are for atoms at rest. Velocities are for the γ ray of 23.87 keV.", "The isomer shift is against CaSnO₃ or SnO₂, from the density at the nucleus by a straight line that is fitted to the measured shifts of 27 sites. How well it ranks similar crystals hasn't been tested.", "The values leave out spin–orbit coupling.", "The remaining notes are on the crystal's structure and ground state.", "r²SCAN puts grey tin, the reference for Sn, about 0.1 eV per atom too far below white tin, the metal (against the real difference in Mehl et al., arXiv:2010.07168). So a metal's formation energy can be about 0.1 eV too high for each Sn atom, as our fit to measured intermetallics also finds, with a wide scatter. That changes its energy above the hull only where elemental Sn is a competing phase."], "caution": "The crystal's structure or ground state is in some doubt; see the notes after the results.", "values": {"sites": {"Sn": {"isomer_shift_mm_per_s": 1.81, "quadrupole_splitting_mm_per_s": 0}}}, "structure": {"cell": {"a": 5.795}, "sites": [["Sn", "1a", 0, 0, 0], ["Ge", "3c", 0, 0.5, 0.5], ["Ge", "4e", 0.2584, 0.2584, 0.2584]], "relaxed_in": "r²SCAN", "starting_structure": "an ordered model of a disordered alloy, made by putting other elements into a structure from the Materials Project or the Crystallography Open Database and relaxing it with the learned potential PET-OMat"}, "ground_state": {"method": "r²SCAN", "program": "dft", "energy_above_hull_meV_per_atom": 35, "magnetic_order": "none"}, "notes_on_the_results": {"notes": ["By Löwdin's projections, Sn's valence shell holds 1.26 s and 2.51 p electrons. These counts move charge from anions to cations, so they compare only between sites with like neighbours, and to about 0.03 electron. In a few test crystals an s electron was worth about +3.6 mm/s of shift, and a p electron −0.4.", "The remaining notes are on the crystal's structure and ground state.", "The ground state's bands, in r²SCAN, touch or overlap only slightly, and that functional can close a real gap."]}, "run_times": {"this_property": ["r²SCAN single point with electric field gradients, 2 runs (8 atoms): 18 s (11×11×11 k-mesh) and 25 s (2,048 k-points) on 4 vCPUs (AMD EPYC).", "r²SCAN single point (8 atoms, 500 k-points): 15 s on 4 vCPUs (AMD EPYC).", "Together these used 3.9 vCPU-minutes."]}}